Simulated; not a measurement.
{"material": "amorphous Si₅₁C₂₈N₁₅H₆ at 2.191 g/cm³", "nominal_atomic_percent": {"C": 28.0, "H": 6.0, "N": 15.0, "Si": 51.0}, "how_its_cells_were_made": "Learned potentials (NEPs) cooled 6 melts of about 105 atoms (starting temperature 3100 to 3900 K) at 8.4 to 120 K/ps, at the stated density. Of several coolings of each, the amorphous one of lowest energy was annealed by the learned potential PET-MAD. The amorphous ones were 5 from the NEP fitted to PBEsol. VASP, in r²SCAN+rVV10 without spin, then relaxed each glass's atoms at 0 K. Springs hindered gas molecules from forming while it was hot. The density is an input. So fast a quench leaves far more dangling bonds than a real film has, and the composition may really crystallise or unmix.", "remarks": ["Some of these results are doubtful; see the notes after them."], "cell": "Number 2 of 4. One cell's values scatter about the glass's.", "atoms_in_the_cell": {"C": 29, "H": 7, "N": 15, "Si": 53}, "structure": {"method": "A learned potential's quench, last relaxed in r²SCAN+rVV10 by our DFT code.", "cubic_cell_side_angstrom": 11.59, "positions_angstrom": {"C": [[9.24, 1.45, 1.53], [6.58, 8.38, 6.53], [0.7, 6.07, 7.92], [6.91, 5.62, 1.82], [8.61, 7.3, 3.93], [1.0, 6.07, 3.07], [10.64, 7.86, 10.04], [11.35, 8.96, 2.86], [5.48, 7.52, 3.84], [8.92, 4.02, 0.06], [9.41, 7.51, 7.04], [10.15, 6.47, 1.27], [7.85, 3.16, 7.5], [3.36, 0.54, 9.07], [0.09, 4.9, 10.69], [2.42, 4.58, 0.63], [9.41, 4.43, 3.06], [1.04, 1.81, 11.24], [10.85, 3.17, 8.62], [11.17, 9.78, 7.76], [9.32, 5.36, 8.88], [1.3, 7.61, 0.44], [10.26, 4.81, 5.97], [3.78, 6.42, 2.13], [2.09, 8.95, 9.34], [7.68, 5.06, 5.16], [2.49, 3.58, 9.26], [8.2, 9.56, 9.2], [6.04, 0.14, 10.52]], "H": [[3.83, 2.11, 11.21], [3.86, 8.47, 11.47], [4.68, 4.71, 10.63], [2.04, 10.01, 1.67], [6.94, 9.48, 2.69], [5.82, 8.05, 1.06], [9.89, 0.96, 0.77]], "N": [[5.22, 2.82, 8.79], [9.4, 0.6, 7.57], [11.42, 3.69, 1.67], [0.07, 7.43, 5.45], [7.84, 1.58, 0.97], [10.69, 0.24, 9.6], [6.55, 0.41, 8.01], [2.94, 6.48, 9.82], [3.34, 7.79, 7.07], [0.83, 0.87, 7.36], [4.98, 9.69, 8.6], [7.99, 6.87, 10.86], [0.32, 10.22, 11.29], [8.9, 8.96, 0.95], [2.47, 8.35, 4.32]], "Si": [[2.07, 6.28, 1.5], [0.77, 4.41, 8.99], [9.08, 6.29, 5.62], [0.4, 5.73, 6.06], [7.9, 1.61, 4.65], [2.47, 1.45, 7.64], [7.65, 6.1, 9.28], [8.43, 5.8, 0.59], [10.89, 1.38, 8.25], [11.35, 6.68, 11.37], [8.87, 8.4, 10.77], [10.47, 6.75, 8.47], [0.82, 9.3, 1.2], [7.36, 3.04, 11.37], [9.7, 10.73, 8.53], [5.57, 6.99, 2.09], [2.67, 7.9, 10.8], [3.41, 10.27, 9.06], [4.86, 8.8, 7.03], [0.73, 10.78, 6.59], [7.83, 1.27, 7.16], [10.05, 4.21, 10.15], [9.74, 3.28, 1.62], [9.18, 3.79, 4.76], [2.25, 5.21, 4.33], [9.73, 8.01, 2.29], [2.3, 7.2, 8.34], [10.83, 10.25, 4.31], [3.21, 4.88, 10.5], [7.82, 8.08, 7.85], [2.63, 1.93, 10.34], [6.56, 10.6, 9.14], [3.72, 7.09, 3.92], [6.74, 3.68, 5.91], [6.88, 7.89, 4.82], [6.59, 1.85, 2.46], [3.68, 4.5, 2.08], [0.17, 0.3, 10.92], [5.31, 1.13, 9.14], [2.87, 9.1, 5.87], [11.02, 5.23, 2.44], [3.88, 3.55, 7.79], [7.89, 10.17, 1.77], [0.26, 9.26, 9.62], [6.79, 3.62, 9.03], [9.54, 4.07, 7.59], [0.84, 7.76, 3.91], [6.69, 0.19, 0.59], [10.62, 8.64, 6.24], [5.97, 3.96, 1.55], [0.86, 3.6, 0.3], [9.13, 0.17, 3.15], [7.93, 5.6, 3.38]]}}, "density": {"method": "It's an input.", "g_per_cm3": 2.19}, "pressure": {"method": "The static pressure at that density, in r²SCAN+rVV10 by our DFT code.", "known_error": "It was within 1.5 GPa of VASP's in 19 films. It depends on the quench, and isn't a prediction of a deposited film's stress.", "gpa": -8.0}, "thermal_conductivity": {"method": "Calculated by the harmonic theory of Allen and Feldman, in r²SCAN+rVV10 without spin, by our plane-wave PAW DFT code. That relaxed the cell's atoms again at its volume, to 0.003 eV/Å, and found its force constants by perturbation theory, at 500 eV and the k-point (¼, ¼, ¼). They were interpolated to 4×4×4 wavevectors, with the long-ranged forces of the Born charges. A mode's diffusivity sums its couplings to the others by the heat flux, and we gave that sum's delta function a Gaussian's standard deviation of 1.5 meV, which is four spacings of the lower half of the modes. The modes have Bose–Einstein statistics, and the structure is frozen at every temperature. Anharmonicity, the long free paths of sound waves, any electrons' heat and a film's interfaces are left out.", "known_error": "It failed its check, and can read far too low. For 17 films of silicon nitride, silicon and carbon at room temperature, it gave a median 0.7 of the measured value, and 0.4 to 1.0 for eight in ten. It told them apart no better than one constant does. Hydrogenated silicon came out at a third of the measured value, and a bulk diamond-like carbon at under a tenth. Three carbon films read 0.8 to 1.5 at room temperature, and 0.4 to 0.9 at 100 K.", "cautions": ["Some of these results are doubtful; see the notes after them."], "at_300_k_w_per_m_k": 0.809, "along_x_y_and_z_at_300_k_w_per_m_k": [0.774, 0.8, 0.854], "by_temperature_w_per_m_k": {"100 K": 0.36, "150 K": 0.537, "200 K": 0.661, "250 K": 0.748, "300 K": 0.809, "400 K": 0.887, "500 K": 0.931, "600 K": 0.957}, "notes_on_the_results": {"cautions": ["In this cell, halving or doubling the Gaussian changes the value at 100 K by 16%."]}}, "dielectric_response": {"method": "Perturbation theory in r²SCAN+rVV10 by our DFT code, on a shifted 2×2×2 mesh, with the ions' part from the harmonic modes at Γ. One soft mode can dominate that part in a cell.", "known_error": "These weren't checked against measurements, and defect levels in a quenched cell's gap can inflate them. In 16 cells the electronic constant was a median 7% above that of a method in VASP, and the static one 11%.", "electronic_dielectric_constant": 7.11, "static_dielectric_constant": 10.5, "mean_born_charges_e": {"C": -2.56, "H": -0.52, "N": -2.85, "Si": 2.28}}, "notes_on_the_results": {"remarks": ["1 of the 6 melts ended with crystallites or stacked layers, and is left out.", "At this density 1 of the 6 melts ended with a large hole, or with no network that runs through the cell in all three directions, and is left out.", "The cells that count have small voids, as 3% of their volume lies over 2.5 Å from any atom."]}, "run_times": ["r²SCAN+rVV10 relaxation, perturbation theory with a field and Allen–Feldman sums in our DFT code (104 atoms): 829 s on 16 vCPUs (AMD EPYC)."]}